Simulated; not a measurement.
{"formula": "La2FeAuN", "space_group": "P4/mmm", "property": "magnetic ground state among collinear orders", "method": {"name": "r²SCAN", "program": "dft", "known_error": "On metals of V to Ni other than oxides and halides in our tests, it told rightly whether a magnet has a net moment or is an antiferromagnet in 82 of 96, made strong magnets' net moments 14% too large on average, and gave moments to 13 of 22 that have no magnetic order. Its competing phases and elements may have used any of our builds. Put on one zero, their energies agreed within 0.13 meV per atom in nine of ten, but about one magnetic run in fifty ended in another state."}, "notes": ["The moments are spins alone, and a site's is that within a sphere whose radius is about 0.4 of its atom's shortest bond.", "The values with spin–orbit coupling rest on a further run, with no atom moved and the spins started along c. All the others leave it out.", "Plain r²SCAN's moments in the antiferromagnetic metals that we tested were about right where the measured ones are large, but 1 to 2 μB too high where those are about 2 μB or less. Plain r²SCAN also gives moments, small or large, to many metals that have no magnetic order.", "r²SCAN puts the magnetic metals Cr, Fe and Co too low in energy beside many of their compounds, so this crystal's energy above the hull may be too high."], "caution": "Some of these results are doubtful; see the notes after them.", "structure": {"cell": {"a": 5.321, "c": 3.695}, "sites": [["La", "2e", 0, 0.5, 0.5], ["Fe", "1a", 0, 0, 0], ["Au", "1c", 0.5, 0.5, 0], ["N", "1b", 0, 0, 0.5]], "relaxed_in": "r²SCAN", "starting_structure": "a calculated one from the Alexandria database"}, "values": {"magnetic_order": "antiferromagnetic", "kind_of_order_is_decided_in_this_method": true, "net_moment_μB_per_formula_unit": 0.0, "site_moments_μB": {"Fe": [2.23, -2.23], "Au": [0.04, -0.04, 0.0]}, "with_spin_orbit": {"sizes_of_spin_moments_μB": {"Fe": 2.24}}, "without_it_on_the_same_k_points": {"sizes_of_spin_moments_μB": {"Fe": 2.23}}, "list_of_orders": [{"order": "the ground state's order (spins opposed in all of the Fe–Fe pairs at 3.77 Å, 1/4 at 5.28 Å and half at 7.47 Å)", "energy_meV_per_magnetic_atom": -209}, {"order": "spins opposed in all of the Fe–Fe pairs at 3.77 Å, half at 5.28 Å and all at 7.47 Å", "energy_meV_per_magnetic_atom": -202}, {"order": "spins opposed in all of the Fe–Fe pairs at 3.77 Å, none at 5.28 Å and none at 7.47 Å", "energy_meV_per_magnetic_atom": -198}, {"order": "spins opposed in all of the Fe–Fe pairs at 3.77 Å, half at 5.28 Å and half at 7.47 Å", "energy_meV_per_magnetic_atom": -195}, {"order": "parallel spins", "energy_meV_per_magnetic_atom": 0}]}, "ground_state": {"method": "r²SCAN", "program": "dft", "energy_above_hull_meV_per_atom": 93}, "notes_on_the_results": {"notes": ["By their coarse meshes of k-points, the list's energies can be several meV off.", "Spins are opposed in all of the Fe–Fe pairs at 3.70 Å and in 1/4 at 5.32 Å. The spins form (102) layers 1.7 Å apart, two up and two down. The pairs that N bridges at over 140° are Fe–N–Fe at 3.70 Å (180°), all opposed.", "This is the lowest state found from ten collinear starts. The list's distances and energies, per Fe, are from rougher runs with fewer k-points, on the structure relaxed from parallel spins. With the two compared states relaxed and with the full k-points, this state lies 235 meV per Fe below parallel spins. The list leaves out further states, from −189 up."]}}